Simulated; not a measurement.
{"step": "TiF4* + H* → TiF3* + HF*", "covered_by": "H*, 24 in the cell, or 17.6 a nm²", "face": "C54-TiSi₂(111)", "about": "Part of a network of reactions for the thermal atomic layer deposition of TiSi2 on itself. The slab was cut from the crystal at rev-vdW-DF2's lattice (a = 4.805, b = 8.267, c = 8.541 Å), and is 6.9 Å thick, with its lowest 42% of atoms held and Si outermost. In rev-vdW-DF2 it had the lowest surface energy of 26 endings of 9 low-index faces that aren't polar, each in its smallest cell, at chemical potentials midway between those of the film's equilibria with its two neighbouring solids. In rev-vdW-DF2's tests of this slab with Cl, CO and an adatom, a finer k-mesh than the energies' moved an energy of adsorption by up to 0.01 eV (1.1%), a wider cell (where the site was the same) by 0.006 eV (0.5%), and more held layers by 0.04 eV (3.5%), where the percentages are of those energies' mean size. The film is taken to be this form of the crystal, though it may grow in another, or be amorphous.", "method": "Plane-wave PAW DFT in our DFT code. rev-vdW-DF2 made the structures and vibrations, from starts that learned potentials proposed, and r²SCAN+rVV10, optB88-vdW and RPBE are single points on those structures. optB88-vdW is close kin to rev-vdW-DF2, so their agreement shows little. RPBE has no dispersion, so it binds large fragments too weakly, to the slab and to each other. A star marks what is adsorbed. Energies are electronic, with no zero-point energy unless they say so. PET-MAD ran with D3 dispersion. The slab is Ti24Si48, with its lowest 30 atoms held, in a cell of 1.36 nm² by 25 Å, with a dipole correction. Its k-mesh is 2×2 shifted for structures and 3×3 for energies, which are extrapolated from a Gaussian smearing of 0.2 eV. Each energy had a search for lower electronic states. rev-vdW-DF2's also tested for a magnet, and the other methods have spin only where it found one. In a bond or a structure the slab's atoms are marked (s) and the layer's (l), and z is from the slab's highest atom under the layer alone. Atoms count as bonded within 1.22 times the sum of their covalent radii plus 0.1 Å, and hollows of different stacking aren't told apart. Wavenumbers are with the slab held still, so by the reduced mass the stretch of a bond to one of its atoms is too low, by up to about half where that atom is much the lighter. The layer is held still too, so the stretch of a heavy atom's bond to one of its light atoms can be several times too low. The layer's copies are spectators, and whatever the equation names is added to them. Every structure has that same count, which stay whole on the slab but are arranged anew, and its energy is taken against the layer alone, as its own search arranged it, which needn't be the lowest way. What is added can squeeze the spectators into the rest of a small cell, which can cost more than on a wide face at this coverage. Only a metal atom that is added, bare or in a complex, may bond to spectators, and not if one of its ligands is their like. Any other bond to one counts as another species, and so as another step. Whether such a layer would form, or last at a process's temperature, isn't tested here. Each reactant and product is at its lowest found, in a cell of its own with the whole layer. But TiF4* was sought by landing the free molecule, so a lower form may lie behind a barrier. A path may pass through such a form, and the values still count from the given one.", "the_layer_alone_in_rev-vdW-DF2": {"copies_by_their_bonds": {"H to 1 Si and 1 Ti": 13, "H to 1 Si": 8, "H to 2 Ti": 2, "H to 1 Si and 2 Ti": 1}, "it_rebuilds_the_face": "It moves atoms of the slab by up to about 1.5 Å."}, "search": "The learned potential PET-MAD began 36 scans and 80 guesses with the bonds half made, tried tops in 160 further arrangements of the spectators, and refined the lowest. DFT tried 2 of its lowest paths, and a lower one may exist. Moves between sites, of the spectators too, are taken to be faster than the step.", "known_errors": ["Against 15 barriers of small molecules on Ru, Rh, Ir and NiAl, derived from measurements (three are those of functionals that match molecular beams, one of them RPBE), the mean absolute error was 0.41 eV (46% of the mean size) in rev-vdW-DF2, 0.50 (55%) in r²SCAN+rVV10, 0.35 (39%) in optB88-vdW and 0.16 (18%) in RPBE. On average rev-vdW-DF2 put the 7 from the gas 0.56 eV (77%) too low, the 5 splittings on the surface 0.29 eV (31%) too low and the 3 recombinations 0.28 eV (22%) too high. In rev-vdW-DF2, 29 differences between them of over 0.2 eV (0.87 on average) were 58% off, and 86% had the right sign. So rev-vdW-DF2 missed our pass mark (0.2 eV and 25%, with differences under 50% off and 85% right in sign). RPBE met it. Trends between faces are barely tested. No measured case had a halogen, a precursor or a large ligand, or was on Mo or a silicide.", "In all 26 whole reactions that were checked against tabulated enthalpies (of metal halides, carbonyls and RuO₄), all four methods put the way from the gaseous precursor to the film too far uphill, by a mean 1.6 to 1.9 eV a molecule (47% to 57% of the mean size). Their spread doesn't show this error, and how it's shared among the steps is unknown.", "That check is of clean faces. Among spectators only two values were checked, water's binding among O on Ru and CO's barrier to burning among O on Rh (with 0.44 of a layer, against the measured 0.5), and the mean absolute error was 0.18 eV (20% of the mean size) in rev-vdW-DF2, 0.33 (37%) in r²SCAN+rVV10, 0.18 (21%) in optB88-vdW and 0.27 (30%) in RPBE. These are too few for a pass.", "A lower arrangement may exist. A fragment that is no step's reactant has seldom had such a start.", "Of 161 random states and tops on covered faces, a search twice as long from another seed found one lower by over 0.1 eV for 29 (18%), by 1.12 eV at most, and only a higher one for 25. It found one for 1 of the 2 that had none.", "In 14 random cases with no spin in the narrower cells, VASP's r²SCAN+rVV10 gave the saddles' heights over their two ends within 0.008 eV of this program's on average (1.0% of their mean size), and 0.04 eV at worst."], "outcome": "The top is a saddle that was converged on DFT's forces, with a negative curvature along its mode. DFT relaxations from its two sides gave the structures before and after it. Those could stop at 0.05 eV/Å, so either may be a shelf and no true minimum.", "top_above_the_reactants_eV": {"covered": {"rev-vdW-DF2": 2.83, "r²SCAN+rVV10": 2.9, "optB88-vdW": 2.94, "RPBE": 3.16, "range": "0.33 eV, 11% of their mean size (0.11 eV without RPBE)"}, "clean": {"rev-vdW-DF2": 1.47, "r²SCAN+rVV10": 1.48, "optB88-vdW": 1.51, "RPBE": 1.74}}, "rise_of_the_top_from_the_clean_face_eV": {"rev-vdW-DF2": 1.36, "r²SCAN+rVV10": 1.42, "optB88-vdW": 1.43, "RPBE": 1.49, "range": "0.13 eV, 9% of their mean size (0.07 eV without RPBE)", "signs": "agree"}, "rates": {"about": "By transition-state theory, at kT/h over the highest in free energy of the top and the two sides, with no tunnelling, diffusion or count of equivalent paths. Where two fragments meet, a constant is per site, and is to be multiplied by both coverages. The adsorbate's atoms vibrate harmonically on a rigid slab, with imaginary modes and those under 50 cm⁻¹ raised to that, which understates the entropy of what is loosely bound. They leave out the layer's own vibrations and the entropy of its arrangements. The products apart have no energy here, so no rise to them is counted.", "°C": [200, 300, 400], "forward": {"rev-vdW-DF2_zero_point_change_to_the_top_eV": -0.03, "rev-vdW-DF2_prefactor_over_the_top_at_300_°C_per_s": "3.7e+11", "log10_rate_constant_per_s": {"rev-vdW-DF2": [-18.3, -13.1, -9.4], "r²SCAN+rVV10": [-19.0, -13.7, -9.9], "optB88-vdW": [-19.5, -14.0, -10.2], "RPBE": [-21.8, -16.0, -11.8], "range": [3.5, 2.9, 2.4], "range_without_RPBE": [1.2, 0.9, 0.8]}}}, "in_rev-vdW-DF2": {"apart": {"TiF4*": "it lies clear of the slab", "H*": "H to 1 Si and 1 Ti"}, "along_the_path": {"before": {"eV_against_the_top_on_the_structures_mesh": -1.63, "parting_Ti1–F4_Å": 1.93, "forming_F4–H6_Å": 2.25, "bonded": "F to 1 Ti; H to 1 Si and 2 Ti; Ti to a spectator's H"}, "top": {"eV_against_the_top_on_the_structures_mesh": 0.0, "parting_Ti1–F4_Å": 2.9, "forming_F4–H6_Å": 1.03, "bonded": "F to 1 Ti; Ti to a spectator's H (×2)"}, "after": {"eV_against_the_top_on_the_structures_mesh": -0.01, "parting_Ti1–F4_Å": 3.31, "forming_F4–H6_Å": 1.01, "bonded": "F to 1 Ti; Ti to a spectator's H"}}, "at_the_top": {"bonds_to_the_slab_Å": {"F4–Ti(s)": [2.32]}, "own_bonds_Å": {"Ti1–F2": 1.76, "Ti1–F3": 1.77, "Ti1–F5": 1.77, "F4–H6": 1.03}, "bader_charge_e": 0.12, "bader_charges_e": {"Ti1": 2.15, "F2": -0.59, "F3": -0.59, "F4": -0.76, "F5": -0.6, "H6": 0.52}, "work_function_eV": {"the_layer_alone": 4.68, "with_it": 4.89}, "wavenumbers_cm-1": "20i 47 62 103 112 120 167 173 191 197 210 245 509 670 671 725 748 2076", "to_the_nearest_spectators_Å": ["Ti1–H(l) 1.86", "Ti1–H(l) 2.08", "F4–H(l) 2.83"], "structure_Å": "Ti1 0.00 0.00 2.38; F2 -0.96 1.33 3.02; F3 -0.37 -1.53 3.20; F4 0.34 -2.22 0.55; F5 1.71 0.35 2.69; H6 -0.47 -2.01 -0.06; Ti(s) 1.59 -1.80 -1.36; H(l) 0.34 0.41 0.60; H(l) -1.66 -0.67 1.31; H(l) -0.80 -4.79 0.26"}}, "notes": ["The two faces' tops are bound in unlike ways, so their difference includes a change of path."], "doubts": ["Some of these results are doubtful; see the notes after them."], "notes_on_the_results": {"doubts": ["TiF4*, with the layer, moves an atom of the slab by about 1.48 Å, so it doesn't simply lie on the face as that was cut.", "H*, with the layer, moves an atom of the slab by about 1.49 Å, so it doesn't simply lie on the face as that was cut.", "The top, with the layer, moves an atom of the slab by about 1.85 Å, so it doesn't simply lie on the face as that was cut.", "On the clean face, past the top the new bond has formed, but the products are still joined. DFT didn't follow the rest of the way, so the barrier may be too low."]}, "run_times": ["a search for a fragment's layers with the learned potential PET-MAD (104 atoms): 2,263 s on 16 vCPUs (AMD EPYC).", "anneals by molecular dynamics, and relaxations with a learned potential, and not DFT (96 atoms): 98 s on one shared H100.", "relaxations with a learned potential, and not DFT (96 atoms): 1 s on one shared H100.", "rev-vdW-DF2 relaxation of a slab in our DFT code, 5 runs (96 atoms): 48 to 68 s each on 16 vCPUs (AMD EPYC, Intel Xeon).", "rev-vdW-DF2 single point on a slab in our DFT code, with a search for lower electronic states, 4 runs (96 to 102 atoms): 20 to 209 s each on 16 vCPUs (AMD EPYC).", "a search for a fragment's poses with the learned potential PET-MAD (77 atoms): 399 s on 16 vCPUs (AMD EPYC).", "a search for a step's saddles with the learned potential PET-MAD, 2 runs (78 to 102 atoms): 3,587 to 5,133 s each on 16 vCPUs (AMD EPYC, Intel Xeon).", "a search for a fragment's poses among spectators with the learned potential PET-MAD (101 atoms): 658 s on 16 vCPUs (Intel Xeon).", "rev-vdW-DF2 search for a saddle and its ends in our DFT code, with the learned potential PET-MAD choosing the steps (102 atoms): 1,443 s on 16 vCPUs (Intel Xeon).", "r²SCAN+rVV10 single point on a slab in our DFT code, with a search for lower electronic states, 2 runs (96 to 102 atoms): 161 to 171 s each on 16 vCPUs (Intel Xeon).", "optB88-vdW single point on a slab in our DFT code, with a search for lower electronic states, 2 runs (96 to 102 atoms): 31 to 136 s each on 16 vCPUs (Intel Xeon).", "RPBE single point on a slab in our DFT code, with a search for lower electronic states, 2 runs (96 to 102 atoms): 43 to 44 s each on 16 vCPUs (AMD EPYC, Intel Xeon).", "rev-vdW-DF2 force constants of an adsorbate by finite differences in our DFT code (102 atoms): 636 s on 16 vCPUs (Intel Xeon)."]}